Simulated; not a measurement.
{"formula": "CaO", "space_group": "Pm-3m", "property": "refractive index and optical absorption", "method": {"name": "r²SCAN by independent particles, moved to HSE06's gap, without excitons, local fields, phonons or spin–orbit coupling", "program": "dft", "known_error": "In our tests on 54 crystals with direct gaps over 1.2 eV, it missed the refractive index measured below the gap by 3% on average, while Abbe numbers were about a quarter too high, and absorption near the edge was often only half the measured."}, "notes": ["The onsets rest on HSE06's gap, which is too narrow in such oxides, and leave out excitons, which lower a real edge and so take back some of that error: little of it in MgO, and more than all of it in cubic Li₂O.", "The remaining notes are on the crystal's structure and ground state.", "The gap in r²SCAN is typically 20 to 30% too narrow, by our tests."], "values": {"refractive_index_at_long_wavelengths": 1.94, "electronic_permittivity": 3.78, "refractive_index_at_589_nm": 1.98, "abbe_number": 38, "onset_of_direct_absorption_at_1_per_μm_eV": 4.82, "onset_above_band_gap_eV": 0.35, "onset_of_direct_absorption_at_10_per_μm_eV": 5.08, "direct_absorption_at_589_nm_per_μm": 0, "efficiency_of_an_ideal_solar_cell_0.5_μm_thick_by_direct_absorption_percent": 0.0}, "measured": ["Measured on CaO (Fm-3m): electronic permittivity 3.28 (square of refractive index, labelled sodium D line).", "Measured on CaO (Fm-3m): electronic permittivity 3.27.", "Measured on CaO (lime, cubic, Fm-3m): refractive index 1.837 (at 589 nm).", "Measured on CaO (cubic, Fm-3m): refractive index 1.838 (at 589 nm, 298 K).", "Measured on CaO (lime, cubic, Fm-3m): refractive index 1.84 (at 589 nm)."], "structure": {"cell": {"a": 2.903}, "sites": [["Ca", "1a", 0, 0, 0], ["O", "1b", 0.5, 0.5, 0.5]], "relaxed_in": "r²SCAN", "starting_structure": "a calculated one from the Materials Cloud three-dimensional crystals database, as copied in the data set Massive Atomic Diversity"}, "ground_state": {"method": "r²SCAN", "program": "dft", "energy_above_hull_meV_per_atom": 477, "magnetic_order": "none"}, "notes_on_the_results": {"notes": ["Every transition is moved up by 1.24 eV, which makes the least direct gap 4.82 eV, as in HSE06. The band gap in HSE06 is 4.48 eV, and without phonons nothing is absorbed between the two.", "The transition across r²SCAN's least direct gap, at Γ, is allowed: its Kane energy 2|p|²/m is 2.21 eV, as a mean over polarisations. Several states lie at each end, and the Kane energy is summed over those at one end.", "Up to 12 eV, the mean ε₂, smoothed, has peaks of 1.2 at 5.8 eV, 7.7 at 9.6 eV and 8.2 at 10.8 eV.", "The remaining notes are on the crystal's structure and ground state.", "The crystal lies 477 meV per atom above another structure of this formula, a measured one (COD 9006712) in space group Fm-3m."]}, "run_times": {"this_property": ["HSE06 single point with band energies (2 atoms, 7×7×7 k-mesh, bands at 1 k-point): 5 s on 16 vCPUs (AMD EPYC).", "r²SCAN single point with independent-particle optics, 2 runs (2 atoms, 686 k-points): 2 s (1 k-point for the optics, 10 empty bands) and 4 s (12 empty bands) on 4 vCPUs (AMD EPYC).", "Together these used 1.7 vCPU-minutes."]}}